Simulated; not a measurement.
{"formula": "BaSrCdSbP", "space_group": "Cmc2_1", "property": "electric field gradients and quadrupole couplings", "method": {"name": "r²SCAN+rVV10", "program": "dft", "known_error": "In our tests on 74 crystals, 83 quadrupole couplings of various elements lay typically 10% from the measured ones, and within 25% four times in five, though small ones can be far off."}, "notes": ["The gradients are for atoms at rest. Vzz is the tensor's principal value of largest size. A coupling is the size of eQVzz/h, for the isotope's tabulated quadrupole moment Q (Stone, IAEA, INDC(NDS)-0833, 2021).", "Spin–orbit coupling is left out, which can move the gradients at and beside Sb. In our tests it moved some heavy elements' by next to nothing, and Bi's in Bi₂Se₃ by over half.", "The remaining notes are on the crystal's structure and ground state.", "Without spin–orbit coupling, a narrow gap in r²SCAN+rVV10 of a compound of Sb, Te, Hg or Tl can be too wide as well as too narrow."], "values": {"sites": {"Ba": {"Vzz_1e21_V_per_m2": 7.62, "asymmetry": 0.64, "isotope": "137Ba", "quadrupole_coupling_size_MHz": 43.5, "highest_NQR_line_MHz": 23.2}, "Sr": {"Vzz_1e21_V_per_m2": -2.09, "asymmetry": 0.42, "isotope": "87Sr", "quadrupole_coupling_size_MHz": 15.4, "highest_NQR_line_MHz": 2.53}, "Cd": {"Vzz_1e21_V_per_m2": -5.6, "asymmetry": 0.4}, "Sb": {"Vzz_1e21_V_per_m2": -21.9, "asymmetry": 0.64, "Vzz_axis": "along a", "isotope": "121Sb", "quadrupole_coupling_size_MHz": 287, "highest_NQR_line_MHz": 80.6}, "P": {"Vzz_1e21_V_per_m2": -6.12, "asymmetry": 0.68}}}, "structure": {"cell": {"a": 4.592, "b": 17.256, "c": 7.998}, "sites": [["Ba", "4a", 0, 0.2209, 0], ["Sr", "4a", 0, 0.034, 0.3765], ["Cd", "4a", 0, 0.4073, 0.2124], ["Sb", "4a", 0, 0.4291, 0.5847], ["P", "4a", 0, 0.1621, 0.6253]], "relaxed_in": "r²SCAN+rVV10", "starting_structure": "a calculated one from the Open Quantum Materials Database"}, "ground_state": {"method": "r²SCAN+rVV10", "program": "dft", "energy_above_hull_meV_per_atom": 6, "magnetic_order": "none"}, "notes_on_the_results": {"notes": ["By Löwdin's projections, Sb's p orbital along the axis of Vzz holds 1.44 electrons, and the two across it 1.34 each on average. These counts move charge from anions to cations, so they compare only between sites with like neighbours, and to about 0.03 electron. In our tests an imbalance of under 0.2 electron followed the gradient poorly."]}, "run_times": {"this_property": ["r²SCAN+rVV10 single point with electric field gradients (10 atoms, 144 k-points): 57 s on 4 vCPUs (Intel Xeon).", "r²SCAN+rVV10 single point (10 atoms, 144 k-points): 94 s on 4 vCPUs (Intel Xeon).", "Together these used 10 vCPU-minutes."]}}